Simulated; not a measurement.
{"material": "Nb(110) on C(110) (diamond structure)", "family": "metal films on ceramics with which they would react", "design": {"metal": "Nb(110)", "substrate": "diamond(110)"}, "interface": "Nb(110) on C(110) (diamond structure)", "metal_structure": "bcc", "model": "A clean film on a clean face, at 0 K. It is strained to a common cell with at least six of its atoms to a layer, and never to a smaller one or a multiple of that, even where the two lattices match, so it usually meets the face at many different sites. The work of adhesion is the work to part them, or twice the metal's surface energy if that is less. The contact angle follows from it by the Young–Dupré equation.", "method": "r²SCAN+rVV10 with PAW at 450 eV, in the DFT code. The learned potential PET-MAD searched for the face's reconstruction and the film's placing, and DFT relaxed the lowest that it found, with the ceramic's lower half held and the film's outer layers rigid. There is no dipole correction. Each material's crystal and surface energy, and an insulator's band edges, were calculated once beforehand, and aren't among this design's timed runs.", "check_against_measurements": {"summary": "This method failed its check. On 45 pairs that would react, changes in the work of adhesion were 1.3 J/m² from those of liquid drops, mostly read at second hand, where 0.45 was allowed and predicting none gives 0.94. Under half of the large changes had the right sign. The drops' works were divided by 0.78, for temperature. A real drop lies on the products of its reaction, while this film lies on the unreacted crystal. The angle was not scored, and the height and any barrier are unchecked.", "properties": {}}, "work_of_adhesion_J_per_m2": 4.96, "work_to_part_J_per_m2": 5.68, "work_to_part_before_sides_relax_J_per_m2": 7.06, "work_to_part_by_PET_MAD_J_per_m2": 5.24, "given_back_as_sides_relax_J_per_m2": {"film": 0.19, "ceramic": 1.19}, "contact_angle_degrees": 0, "metal_surface_energy_J_per_m2": 2.48, "ceramic_surface_energy_mean_of_both_faces_J_per_m2": 5.98, "first_layer_above_highest_ceramic_atom_angstrom": 1.85, "first_layer_to_nearest_ceramic_atom": {"Nb–C": {"least_angstrom": 2.06, "mean_angstrom": 2.18, "film_atoms": 9, "film_atoms_near_the_least": 9, "near_means_within_angstrom": 0.35}}, "in_the_top_angstrom_of_a_cell_of_the_bare_face": "4 C", "area_angstrom2": 71.6, "film_principal_strains": [0.0179, 0.0179], "angle_as_laid_between_film_shortest_in_plane_bond_and_face_shortest_repeat_degrees": 35.3, "k_mesh": [3, 3, 1], "electron_barrier_with_HSE06_edges_eV": 4.18, "ceramic_HSE06_gap_on_its_mesh_eV": 5.34, "barrier_range_over_the_middle_atoms_eV": 0.24, "barrier_definition": "The bulk's HSE06 conduction edge, lined up on the electrostatic potential at the slab's middle atoms, less the slab's r²SCAN+rVV10 Fermi level. The range is the span of those atoms' line-ups. That span is between single sites of a thin, relaxed slab, and isn't the mean's error. In 173 test designs the innermost atoms alone moved the mean by at most about 0.25 eV.", "bulk_HSE06_and_r2SCAN_edges_seconds_on_16_CPUs": 7, "structure_relaxed_by_PET_MAD": {"cell_angstrom": [[5.032, 7.116, 0.0], [-5.032, 7.116, 0.0], [0.0, 0.0, 27.326]], "elements": ["C", "C", "C", "C", "C", "C", "C", "C", "C", "C", "C", "C", "C", "C", "C", "C", "C", "C", "C", "C", "C", "C", "C", "C", "C", "C", "C", "C", "C", "C", "C", "C", "C", "C", "C", "C", "C", "C", "C", "C", "C", "C", "C", "C", "C", "C", "C", "C", "C", "C", "C", "C", "C", "C", "C", "C", "C", "C", "C", "C", "C", "C", "C", "C", "C", "C", "C", "C", "C", "C", "C", "C", "C", "C", "C", "C", "C", "C", "C", "C", "C", "C", "C", "C", "C", "C", "C", "C", "C", "C", "C", "C", "C", "C", "C", "C", "C", "C", "C", "C", "C", "C", "C", "C", "C", "C", "C", "C", "C", "C", "C", "C", "Nb", "Nb", "Nb", "Nb", "Nb", "Nb", "Nb", "Nb", "Nb", "Nb", "Nb", "Nb", "Nb", "Nb", "Nb", "Nb", "Nb", "Nb", "Nb", "Nb", "Nb", "Nb", "Nb", "Nb", "Nb", "Nb", "Nb", "Nb", "Nb", "Nb", "Nb", "Nb", "Nb", "Nb", "Nb", "Nb"], "positions_angstrom": [[-1.258, 9.891, 5.503], [3.774, 6.333, 5.503], [-1.258, 2.775, 5.503], [-1.258, 6.333, 5.503], [1.258, 2.775, 5.503], [1.258, 6.333, 5.503], [1.258, 9.891, 5.503], [-3.774, 6.333, 5.503], [-2.516, 7.011, 5.5], [-2.516, 10.569, 5.5], [2.516, 7.011, 5.5], [2.516, 10.569, 5.5], [0.0, 14.127, 5.5], [0.0, 3.453, 5.5], [0.0, 7.011, 5.5], [0.0, 10.569, 5.5], [0.0, 0.923, 6.558], [0.0, 4.481, 6.558], [0.0, 8.039, 6.558], [0.0, 11.598, 6.558], [-2.516, 8.039, 6.558], [2.516, 4.481, 6.558], [2.516, 8.039, 6.558], [-2.516, 4.481, 6.558], [-1.258, 8.861, 6.558], [-1.258, 12.419, 6.558], [3.774, 8.861, 6.558], [-1.258, 5.303, 6.558], [-3.774, 8.861, 6.558], [1.258, 5.303, 6.558], [1.258, 8.861, 6.558], [1.258, 12.419, 6.558], [-1.258, 9.788, 7.852], [3.774, 6.23, 7.852], [-1.258, 2.672, 7.852], [-1.258, 6.23, 7.852], [1.258, 2.672, 7.852], [1.258, 6.23, 7.852], [1.258, 9.788, 7.852], [-3.774, 6.23, 7.852], [-2.516, 7.113, 7.852], [-2.516, 10.671, 7.852], [2.516, 7.113, 7.852], [2.516, 10.671, 7.852], [0.0, 14.229, 7.852], [0.0, 3.555, 7.852], [0.0, 7.113, 7.852], [0.0, 10.671, 7.852], [-0.0, 0.89, 9.108], [-0.0, 4.448, 9.108], [-0.0, 8.006, 9.108], [-0.0, 11.564, 9.108], [-2.516, 8.006, 9.108], [2.516, 4.448, 9.108], [2.516, 8.006, 9.108], [-2.516, 4.448, 9.108], [1.258, 1.779, 9.108], [1.258, 5.337, 9.108], [1.258, 8.895, 9.108], [-3.774, 5.337, 9.108], [-1.258, 8.895, 9.108], [3.774, 5.337, 9.108], [-1.258, 1.779, 9.108], [-1.258, 5.337, 9.108], [-1.258, 9.784, 10.363], [3.775, 6.226, 10.366], [-1.259, 2.675, 10.371], [-1.258, 6.223, 10.381], [1.258, 2.67, 10.355], [1.257, 6.227, 10.37], [1.257, 9.789, 10.378], [-3.774, 6.225, 10.38], [-2.515, 7.11, 10.371], [-2.518, 10.675, 10.366], [2.516, 7.116, 10.363], [2.516, 10.677, 10.381], [-0.001, 14.231, 10.356], [-0.001, 3.56, 10.379], [0.001, 7.112, 10.377], [0.001, 10.673, 10.37], [0.001, 0.902, 11.603], [-0.001, 4.466, 11.658], [0.004, 8.02, 11.644], [-0.004, 11.564, 11.639], [-2.513, 8.018, 11.629], [2.512, 4.464, 11.629], [2.519, 8.017, 11.62], [-2.52, 4.46, 11.663], [-3.775, 8.883, 11.602], [1.262, 5.338, 11.639], [1.254, 8.884, 11.644], [1.258, 12.435, 11.659], [-1.261, 8.885, 11.62], [-1.253, 12.437, 11.629], [3.771, 8.883, 11.629], [-1.255, 5.325, 11.663], [-1.288, 9.798, 12.839], [3.787, 6.26, 12.859], [-1.272, 2.689, 12.836], [-1.235, 6.272, 12.893], [1.254, 2.69, 12.77], [1.292, 6.272, 12.874], [1.242, 9.772, 12.91], [-3.777, 6.265, 12.906], [-2.501, 7.095, 12.835], [-2.53, 10.641, 12.858], [2.545, 7.103, 12.837], [2.495, 10.629, 12.893], [0.003, 14.21, 12.771], [0.002, 3.518, 12.904], [0.017, 7.128, 12.906], [-0.036, 10.631, 12.877], [3.157, 19.116, 14.65], [1.498, 16.82, 14.82], [4.339, 15.922, 14.719], [-0.234, 14.302, 14.822], [2.574, 13.627, 14.873], [0.196, 19.86, 14.724], [1.073, 11.275, 14.725], [-1.309, 17.507, 14.875], [1.956, 22.329, 14.716], [2.557, 20.692, 17.105], [0.915, 18.357, 17.191], [3.729, 17.55, 17.104], [-0.775, 15.943, 17.22], [2.029, 15.18, 17.222], [4.814, 14.377, 17.161], [0.339, 12.768, 17.191], [3.143, 12.004, 17.237], [1.472, 9.63, 17.157], [3.141, 19.12, 19.495], [1.464, 16.748, 19.495], [4.259, 15.957, 19.495], [-0.214, 14.376, 19.495], [2.582, 13.585, 19.495], [0.345, 19.91, 19.495], [0.904, 11.213, 19.495], [-1.332, 17.538, 19.495], [2.023, 22.282, 19.495], [2.582, 20.701, 21.826], [0.904, 18.329, 21.826], [3.7, 17.538, 21.826], [-0.773, 15.957, 21.826], [2.023, 15.166, 21.826], [4.818, 14.376, 21.826], [0.345, 12.794, 21.826], [3.141, 12.004, 21.826], [1.464, 9.631, 21.826]]}, "structure_relaxed_by_DFT": {"cell_angstrom": [[5.032, 7.116, 0.0], [-5.032, 7.116, 0.0], [0.0, 0.0, 27.326]], "elements": ["C", "C", "C", "C", "C", "C", "C", "C", "C", "C", "C", "C", "C", "C", "C", "C", "C", "C", "C", "C", "C", "C", "C", "C", "C", "C", "C", "C", "C", "C", "C", "C", "C", "C", "C", "C", "C", "C", "C", "C", "C", "C", "C", "C", "C", "C", "C", "C", "C", "C", "C", "C", "C", "C", "C", "C", "C", "C", "C", "C", "C", "C", "C", "C", "C", "C", "C", "C", "C", "C", "C", "C", "C", "C", "C", "C", "C", "C", "C", "C", "C", "C", "C", "C", "C", "C", "C", "C", "C", "C", "C", "C", "C", "C", "C", "C", "C", "C", "C", "C", "C", "C", "C", "C", "C", "C", "C", "C", "C", "C", "C", "C", "Nb", "Nb", "Nb", "Nb", "Nb", "Nb", "Nb", "Nb", "Nb", "Nb", "Nb", "Nb", "Nb", "Nb", "Nb", "Nb", "Nb", "Nb", "Nb", "Nb", "Nb", "Nb", "Nb", "Nb", "Nb", "Nb", "Nb", "Nb", "Nb", "Nb", "Nb", "Nb", "Nb", "Nb", "Nb", "Nb"], "positions_angstrom": [[-1.258, 9.891, 5.503], [3.774, 6.333, 5.503], [-1.258, 2.775, 5.503], [-1.258, 6.333, 5.503], [1.258, 2.775, 5.503], [1.258, 6.333, 5.503], [1.258, 9.891, 5.503], [-3.774, 6.333, 5.503], [-2.516, 7.011, 5.5], [-2.516, 10.569, 5.5], [2.516, 7.011, 5.5], [2.516, 10.569, 5.5], [0.0, 14.127, 5.5], [0.0, 3.453, 5.5], [0.0, 7.011, 5.5], [0.0, 10.569, 5.5], [0.0, 0.923, 6.558], [0.0, 4.481, 6.558], [0.0, 8.039, 6.558], [0.0, 11.598, 6.558], [-2.516, 8.039, 6.558], [2.516, 4.481, 6.558], [2.516, 8.039, 6.558], [-2.516, 4.481, 6.558], [-1.258, 8.861, 6.558], [-1.258, 12.419, 6.558], [3.774, 8.861, 6.558], [-1.258, 5.303, 6.558], [-3.774, 8.861, 6.558], [1.258, 5.303, 6.558], [1.258, 8.861, 6.558], [1.258, 12.419, 6.558], [-1.258, 9.788, 7.852], [3.774, 6.23, 7.852], [-1.258, 2.672, 7.852], [-1.258, 6.23, 7.852], [1.258, 2.672, 7.852], [1.258, 6.23, 7.852], [1.258, 9.788, 7.852], [-3.774, 6.23, 7.852], [-2.516, 7.113, 7.852], [-2.516, 10.671, 7.852], [2.516, 7.113, 7.852], [2.516, 10.671, 7.852], [0.0, 14.229, 7.852], [0.0, 3.555, 7.852], [0.0, 7.113, 7.852], [0.0, 10.671, 7.852], [0.0, 0.89, 9.108], [0.0, 4.448, 9.108], [0.0, 8.006, 9.108], [0.0, 11.564, 9.108], [-2.516, 8.006, 9.108], [2.516, 4.448, 9.108], [2.516, 8.006, 9.108], [-2.516, 4.448, 9.108], [1.258, 1.779, 9.108], [1.258, 5.337, 9.108], [1.258, 8.895, 9.108], [-3.774, 5.337, 9.108], [-1.258, 8.895, 9.108], [3.774, 5.337, 9.108], [-1.258, 1.779, 9.108], [-1.258, 5.337, 9.108], [-1.258, 9.785, 10.359], [3.774, 6.227, 10.368], [-1.259, 2.678, 10.372], [-1.258, 6.221, 10.38], [1.259, 2.671, 10.354], [1.26, 6.225, 10.367], [1.256, 9.794, 10.375], [-3.774, 6.224, 10.379], [-2.515, 7.106, 10.372], [-2.516, 10.674, 10.367], [2.516, 7.116, 10.358], [2.516, 10.68, 10.38], [-0.001, 14.23, 10.355], [0.0, 3.56, 10.378], [0.002, 7.107, 10.375], [-0.001, 10.676, 10.368], [0.0, 0.903, 11.603], [0.001, 4.461, 11.661], [0.007, 8.017, 11.626], [-0.005, 11.569, 11.64], [-2.512, 8.012, 11.626], [2.513, 4.458, 11.636], [2.516, 8.02, 11.608], [-2.52, 4.456, 11.67], [-3.774, 8.882, 11.602], [1.263, 5.332, 11.639], [1.251, 8.883, 11.626], [1.257, 12.44, 11.663], [-1.258, 8.88, 11.608], [-1.254, 12.444, 11.637], [3.77, 8.889, 11.626], [-1.254, 5.328, 11.67], [-1.278, 9.782, 12.816], [3.775, 6.275, 12.867], [-1.283, 2.669, 12.85], [-1.225, 6.272, 12.879], [1.248, 2.683, 12.766], [1.303, 6.266, 12.852], [1.234, 9.771, 12.895], [-3.774, 6.265, 12.904], [-2.49, 7.117, 12.852], [-2.518, 10.626, 12.866], [2.535, 7.118, 12.814], [2.484, 10.628, 12.88], [0.01, 14.22, 12.768], [-0.0, 3.52, 12.904], [0.024, 7.128, 12.896], [-0.045, 10.634, 12.853], [3.146, 19.121, 14.65], [1.479, 16.831, 14.811], [4.297, 15.856, 14.691], [-0.209, 14.28, 14.816], [2.572, 13.566, 14.892], [0.225, 19.827, 14.684], [1.035, 11.293, 14.686], [-1.309, 17.556, 14.891], [1.999, 22.382, 14.692], [2.563, 20.699, 17.001], [0.946, 18.368, 17.078], [3.735, 17.54, 16.999], [-0.778, 15.963, 17.101], [2.047, 15.159, 17.103], [4.834, 14.363, 17.06], [0.321, 12.756, 17.081], [3.149, 12.003, 17.135], [1.463, 9.642, 17.061], [3.149, 19.119, 19.325], [1.471, 16.747, 19.325], [4.267, 15.957, 19.325], [-0.206, 14.375, 19.325], [2.59, 13.584, 19.325], [0.353, 19.91, 19.325], [0.912, 11.212, 19.325], [-1.324, 17.538, 19.325], [2.03, 22.282, 19.325], [2.59, 20.701, 21.656], [0.912, 18.329, 21.656], [3.708, 17.538, 21.656], [-0.765, 15.957, 21.656], [2.03, 15.166, 21.656], [4.826, 14.375, 21.656], [0.353, 12.794, 21.656], [3.149, 12.003, 21.656], [1.471, 9.631, 21.656]]}, "work_of_adhesion_is_capped": "The calculated work to part is larger than the metal's own work of cohesion, so the work of adhesion is the latter. The work to part is the interface's, and a margin of under about 0.1 J/m² doesn't settle which would break first.", "notes_on_the_results": {"warnings": ["By PET-MAD's energies of known phases, these two would react, by 0.69 eV an atom. This is their contact before any new phase has grown."]}, "run_times": ["search of a film's placings with PET-MAD (148 atoms): 79 s on 16 vCPUs (AMD EPYC).", "r²SCAN+rVV10 relaxation of a slab, 5 runs (36 to 148 atoms): 40 to 316 s each on 16 vCPUs (AMD EPYC, Intel Xeon).", "r²SCAN+rVV10 levels of a slab (148 atoms): 63 s on 16 vCPUs (AMD EPYC)."]}